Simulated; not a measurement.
{"formula": "Cs2RbYCl6", "space_group": "Pmmn", "property": "electric field gradients and quadrupole couplings", "method": {"name": "r²SCAN+rVV10", "program": "dft", "known_error": "In our tests on 74 crystals, 83 quadrupole couplings of various elements lay typically 10% from the measured ones, and within 25% four times in five, though small ones can be far off."}, "notes": ["The gradients are for atoms at rest. Vzz is the tensor's principal value of largest size. A coupling is the size of eQVzz/h, for the isotope's tabulated quadrupole moment Q (Stone, IAEA, INDC(NDS)-0833, 2021). A site's number counts its element's sites in the structure's order.", "The remaining notes are on the crystal's structure and ground state.", "The gap of a halide in r²SCAN+rVV10 is typically 25 to 35% too narrow, by our tests."], "caution": "Some of these results are doubtful; see the notes after them.", "structure": {"origin_choice": 2, "cell": {"a": 7.61, "b": 11.26, "c": 8.645}, "sites": [["Cs", "4e", 0.25, 0.0256, 0.1953], ["Rb", "2a", 0.25, 0.25, 0.7015], ["Y", "2b", 0.25, 0.75, 0.7913], ["Cl", "4e", 0.25, 0.5171, 0.7959], ["Cl", "4f", 0.0031, 0.25, 0.4123], ["Cl", "4f", 0.5121, 0.25, 0.986]], "relaxed_in": "r²SCAN+rVV10", "starting_structure": "a calculated one from the Alexandria database"}, "values": {"sites": {"Cs": {"Vzz_1e21_V_per_m2": 3.3, "asymmetry": 0.8, "isotope": "133Cs", "quadrupole_coupling_size_MHz": 0.274, "highest_NQR_line_MHz": 0.055}, "Rb": {"Vzz_1e21_V_per_m2": -2.81, "asymmetry": 0.89, "isotope": "87Rb", "quadrupole_coupling_size_MHz": 9.06, "highest_NQR_line_MHz": 5.09}, "Y": {"Vzz_1e21_V_per_m2": -0.27, "asymmetry": 0.68}, "Cl1": {"Vzz_1e21_V_per_m2": 2.45, "asymmetry": 0.46, "Vzz_axis": "along b (towards a neighbouring Y)", "isotope": "35Cl", "quadrupole_coupling_size_MHz": 4.84, "highest_NQR_line_MHz": 2.51}, "Cl2": {"Vzz_1e21_V_per_m2": 2.58, "asymmetry": 0.06, "Vzz_axis": "towards a neighbouring Y", "isotope": "35Cl", "quadrupole_coupling_size_MHz": 5.1, "highest_NQR_line_MHz": 2.55}, "Cl3": {"Vzz_1e21_V_per_m2": 2.58, "asymmetry": 0.16, "Vzz_axis": "towards a neighbouring Y", "isotope": "35Cl", "quadrupole_coupling_size_MHz": 5.09, "highest_NQR_line_MHz": 2.56}}}, "ground_state": {"method": "r²SCAN+rVV10", "program": "dft", "energy_above_hull_meV_per_atom": 32, "magnetic_order": "none"}, "notes_on_the_results": {"notes": ["By Löwdin's projections, Cl1's p orbital along the axis of Vzz holds 1.82 electrons, and the two across it 1.86 each on average; Cl2's p orbital along the axis of Vzz holds 1.82 electrons, and the two across it 1.87 each on average; Cl3's p orbital along the axis of Vzz holds 1.82 electrons, and the two across it 1.86 each on average. These counts move charge from anions to cations, so they compare only between sites with like neighbours, and to about 0.03 electron. In our tests an imbalance of under 0.2 electron followed the gradient poorly.", "Where the asymmetry is near 1, Vzz's sign and axis say little."]}, "run_times": {"this_property": ["r²SCAN+rVV10 single point with electric field gradients (20 atoms, 72 k-points): 14 s on 16 vCPUs (Intel Xeon).", "r²SCAN+rVV10 single point (20 atoms, 72 k-points): 22 s on 16 vCPUs (Intel Xeon).", "Together these used 9.6 vCPU-minutes."]}}